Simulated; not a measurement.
{"formula": "CaRh4In6", "space_group": "I-42m", "property": "orbital make-up of the electronic states", "method": {"name": "r²SCAN, with Löwdin's projections of the states", "program": "our DFT code", "known_error": "In our tests on 61 crystals, our DFT code and VASP agreed within 0.05 eV on a centre and 1 point on a share nine times in ten, but another choice of orbitals often changes a share by 10 to 60% of itself, and typically moves a centre by 0.1 eV, or by 0.3 for an early metal's d and 0.7 for a metal's p."}, "notes": ["Our DFT code projects the states on free atoms' orbitals, made orthogonal by Löwdin's method, and our own script averages over energy, so counts and shares are approximate.", "A shell's centre is the mean energy of the middle 80% of its filled states, over all its element's atoms, and its marks are the means around their 10% and 90% points. Its count includes its share of the bonds, so a formally empty shell has one too.", "Energies are from the Fermi level, and states are counted down to −12 eV, or −17 for In 5s and In 5p. A shell may have gaps between its marks, so its centre is a mean and needn't be a level. Weight in a distant band can pull a mark far out, and the centre too.", "Densities of states are of both spins, and are converged to about 5%, except beside narrow peaks and in dips. Those at the Fermi level are averaged over about 0.1 eV, so beside a steep edge they take in its tail.", "The rest of the states lies in shells that aren't named, such as most elements' outer s, or in no orbital, as between the atoms. Most metals' empty p shells aren't projected on, so their neighbours' counts and shares take in part of that weight.", "The empty d shell of Ca is projected on for the shares, and not for the counts.", "The d shell of Ca is wide enough to take in part of the neighbours' states, so its weight at the Fermi level can be too high.", "These states are calculated without spin–orbit coupling, which would split In 5p."], "structure": {"cell": {"a": 6.902, "c": 9.923}, "sites": [["Ca", "2a", 0, 0, 0], ["Rh", "8i", 0.1714, 0.1714, 0.4244], ["In", "4c", 0, 0.5, 0], ["In", "8i", 0.1791, 0.1791, 0.7073]], "relaxed_in": "r²SCAN", "starting_structure": "a calculated one from the Alexandria database"}, "values": {"filled_shells": {"Rh 4d": {"electrons_per_atom": 8.5, "centre_eV": -2.04, "lower_mark_eV": -3.9, "upper_mark_eV": -0.8}, "In 5s": {"electrons_per_atom": 1.2, "centre_eV": -5.32, "lower_mark_eV": -7.6, "upper_mark_eV": -1.6}, "In 5p": {"electrons_per_atom": 1.9, "centre_eV": -2.83, "lower_mark_eV": -6.4, "upper_mark_eV": -0.5}}, "states_at_the_fermi_level_per_eV_per_atom": 0.55, "mean_states_per_eV_per_atom_in_ranges_from_the_fermi_level": {"−1.5 to 0 eV": 1.02, "−0.3 to 0 eV": 0.63, "0 to 0.3 eV": 0.57, "0 to 1.5 eV": 0.37}, "shares_at_the_fermi_level_percent": {"In 5p": 51, "Rh 4d": 33, "In 5s": 6, "Ca 3d": 5, "the rest": 4}, "states_at_the_fermi_level_per_eV_per_atom_of_its_element": {"Ca 3d": 0.33, "Rh 4d": 0.51, "In 5s": 0.057, "In 5p": 0.52}}, "ground_state": {"method": "r²SCAN", "program": "our DFT code", "energy_above_hull_meV_per_atom": 95, "magnetic_order": "none"}, "notes_on_the_results": {"notes": ["Within 1.5 eV of the Fermi level the density of states, per eV and atom and averaged over about 0.1 eV, is highest (1.86) at −1.20 eV. It stays above half of that from −2.18 to −0.73 eV, which reaches beyond those 1.5 eV. Within 1.5 eV of the Fermi level it is lowest (0.19) at +1.15 eV."]}, "run_times": {"this_property": ["Our DFT code, r²SCAN single point with density of states, 2 runs (11 atoms, 7×7×7 k-mesh, 13×13×13 k-mesh for the density of states): 46 s each on 16 vCPUs (AMD EPYC).", "Of these, the runs added for the analysis of the shells (methods run: r²SCAN) used 12 vCPU-minutes.", "Of these, the runs added for the analysis of the Fermi level (methods run: r²SCAN) used 12 vCPU-minutes.", "A calculation may also rest on runs that weren't added for it."]}}